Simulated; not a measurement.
{"formula": "Na3AgS2", "space_group": "Ibam", "property": "Seebeck coefficient against doping and temperature", "of": {"carriers": "electrons"}, "method": {"name": "Boltzmann equation at a constant relaxation time, on r²SCAN's bands with spin–orbit coupling", "program": "The DFT code and BoltzTraP2 26.3.1", "known_error": "In our only tests with gaps over 1 eV in r²SCAN, on three oxides and TiCoSb, whose gaps reach 2.2 eV, it fell short of all 14 measured coefficients, typically by a third."}, "notes": ["BoltzTraP2 interpolated the bands from 144 k-points that symmetry leaves distinct, and misses further points near the edges by about 1 meV.", "Each mass is that of one parabolic band with as many electrons and the same conductivity or Seebeck coefficient.", "The values without an axis are for grains of all orientations side by side.", "While one sign of carrier conducts, the coefficient depends on how the relaxation time changes with energy, and not on its length. The second set of values has scattering in proportion to the density of states, which in doped crystals missed measurements by more, nearly always falling short, and sometimes had the wrong sign.", "The highest power factor is sought among the dopings of 10¹⁷ to 10²¹ per cm³ that give the coefficient the carriers' own sign, and leave the Fermi level within 0.5 eV of the gap.", "Doping only moves the Fermi level in the static crystal's bands, which is crude at 10²¹ per cm³. Phonon drag and polarons are left out, and whether the crystal can be so doped or so heated isn't calculated.", "The remaining notes are on the crystal's structure and ground state.", "r²SCAN puts Cu's and Ag's filled d levels too high, so such a compound's gap is typically 0.6 to 1.1 eV too narrow, and can close."], "caution": "Some of these results are doubtful; see the notes after them.", "values": {"net_doping_per_cm3": [1e+18, 1e+19, 1e+20, 1e+21], "seebeck_coefficient_microvolt_per_K": {"300 K": [-381, -193, -59, null], "600 K": [-472, -278, -110, null], "900 K": [-527, -330, -151, null]}, "seebeck_coefficient_with_scattering_by_density_of_states_microvolt_per_K": {"300 K": [-331, -150, -35, null], "600 K": [-421, -228, -71, null], "900 K": [-473, -277, -103, null]}, "seebeck_coefficient_by_axis_microvolt_per_K": {"a": {"300 K": [-381, -193, -59, null], "600 K": [-472, -278, -110, null], "900 K": [-527, -331, -151, null]}, "b": {"300 K": [-381, -193, -59, null], "600 K": [-472, -278, -110, null], "900 K": [-528, -331, -152, null]}, "c": {"300 K": [-381, -193, -59, null], "600 K": [-472, -277, -109, null], "900 K": [-525, -329, -149, null]}}, "conductivity_over_relaxation_time_1e18_per_ohm_m_s": {"300 K": [0.066, 0.65, 6.1, null], "600 K": [0.063, 0.63, 5.9, null], "900 K": [0.06, 0.6, 5.7, null]}, "conductivity_over_relaxation_time_by_axis_1e18_per_ohm_m_s": {"a": {"300 K": [0.075, 0.75, 6.9, null], "600 K": [0.072, 0.72, 6.8, null], "900 K": [0.069, 0.69, 6.6, null]}, "b": {"300 K": [0.064, 0.63, 5.9, null], "600 K": [0.061, 0.61, 5.8, null], "900 K": [0.059, 0.59, 5.6, null]}, "c": {"300 K": [0.059, 0.58, 5.4, null], "600 K": [0.056, 0.56, 5.2, null], "900 K": [0.053, 0.53, 5.0, null]}}, "fermi_level_above_the_conduction_band_bottom_eV": {"300 K": [-0.05, 0.02, 0.18, null], "600 K": [-0.15, -0.03, 0.16, null], "900 K": [-0.28, -0.1, 0.14, null]}, "conductivity_mass_in_electron_masses": {"300 K": [0.43, 0.43, 0.46, null], "600 K": [0.45, 0.45, 0.48, null], "900 K": [0.47, 0.47, 0.49, null]}, "seebeck_mass_in_electron_masses": {"300 K": [0.42, 0.42, 0.43, null], "600 K": [0.42, 0.42, 0.43, null], "900 K": [0.43, 0.43, 0.44, null]}, "highest_power_factor_over_relaxation_time_1e10_W_per_m_K2_s": {"300 K": 2.7, "600 K": 7.3, "900 K": 13}, "doping_at_that_power_factor_per_cm3": {"300 K": 2e+19, "600 K": 7e+19, "900 K": 1e+20}, "seebeck_coefficient_at_that_power_factor_microvolt_per_K": {"300 K": -131, "600 K": -136, "900 K": -136}, "gap_of_these_bands_eV": 2.67}, "structure": {"cell": {"a": 6.4, "b": 12.566, "c": 6.876}, "sites": [["Na", "4a", 0, 0, 0.25], ["Na", "8g", 0, 0.2665, 0.25], ["Ag", "4d", 0.5, 0, 0], ["S", "8j", 0.2302, 0.1313, 0]], "relaxed_in": "r²SCAN", "starting_structure": "a measured one from the Crystallography Open Database"}, "ground_state": {"method": "r²SCAN", "program": "dft", "energy_above_hull_meV_per_atom": 0, "magnetic_order": "none"}, "notes_on_the_results": {"notes": ["The bands have a gap of 2.67 eV, against a gap of 2.68 eV without spin–orbit coupling.", "Within 0.3 eV of their bottom, the conduction bands have minima at Γ (one valley).", "A null Seebeck coefficient at one doping is where the Fermi level would lie over 0.5 eV beyond the gap, which wasn't calculated.", "The remaining notes are on the crystal's structure and ground state.", "Learned potentials relaxed some other structures of this formula and put them higher, and DFT didn't calculate them, so one may still be lower."]}, "run_times": {"this_property": ["r²SCAN+SOC single point with band energies, 3 runs (12 atoms, 32 k-points): from 13 s (bands at 27 k-points) to 23 s (bands at 125 k-points) on 16 vCPUs (Intel Xeon), summing to 52 s.", "BoltzTraP2, band interpolation and Boltzmann transport (12 atoms, 11 bands, 144 irreducible k-points): 4 s on 4 vCPUs (AMD EPYC).", "BoltzTraP2, band interpolation and search for valleys (12 atoms, 11 bands, 144 irreducible k-points): 2 s on 4 vCPUs (AMD EPYC).", "Together these used 14 vCPU-minutes."]}}